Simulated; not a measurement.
{"formula": "Hf3ZrO", "space_group": "Cm", "property": "relaxed structure and formation energy", "method": {"name": "r²SCAN", "program": "dft", "known_error": "On compounds other than oxides and halides in our tests, it missed measured formation enthalpies by 0.06 eV per atom and volumes by 1.6% on average. Its competing phases and elements may have used any of our builds. Put on one zero, their energies agreed within 0.13 meV per atom in nine of ten, but about one magnetic run in fifty ended in another state."}, "notes": ["A learned potential took the relaxation's first steps, and DFT finished it. No distortion of lower symmetry was looked for, except any that an order of spins or orbitals brings, so the crystal may be unstable against one.", "The values with spin–orbit coupling rest on a further run, with no atom moved. All the others leave it out.", "The hull is built from a list of measured and predicted phases of these elements, in the same method. Most of those were relaxed by a learned potential and then loosely by DFT, which in a few left the potential's cell as it was.", "In our tests the cohesive energies of 22 transition metals missed by 0.4 eV per atom on average, and a compound carries its elements' errors in proportion.", "The states at the Fermi level are averaged over about 0.1 eV.", "A label such as Hf1 counts that element's sites, in the structure's order.", "The formation energy is relative to hcp Hf, ω-Zr (lower in r²SCAN than its usual form) and O₂ molecules.", "Our list of phases has no other structure of this formula, so none was compared."], "structure": {"cell": {"a": 10.255, "b": 6.443, "c": 5.625, "beta": 89.98}, "sites": [["Hf", "2a", 0, 0, 0], ["Hf", "2a", 0.2465, 0, 0.6654], ["Hf", "4b", 0.248, 0.2492, 0.1669], ["Hf", "4b", 0.4971, 0.25, 0.4879], ["Zr", "2a", 0.4955, 0, 0.9979], ["Zr", "2a", 0.7486, 0, 0.675], ["O", "2a", 0.1178, 0, 0.3368], ["O", "2a", 0.3762, 0, 0.339]], "relaxed_in": "r²SCAN", "before_relaxation": {"source": "a calculated one from the Alexandria database", "space_group": "Cm", "cell": {"a": 10.301, "b": 6.457, "c": 5.631, "beta": 90.07}, "sites": [["Hf", "2a", 0, 0, 0], ["Hf", "2a", 0.2467, 0, 0.6654], ["Hf", "4b", 0.2486, 0.2491, 0.1657], ["Hf", "4b", 0.4979, 0.2499, 0.4897], ["Zr", "2a", 0.4966, 0, 0.9976], ["Zr", "2a", 0.7488, 0, 0.6723], ["O", "2a", 0.1178, 0, 0.3362], ["O", "2a", 0.3763, 0, 0.3415]]}}, "values": {"formation_energy_eV_per_atom": -1.142, "energy_above_hull_meV_per_atom": 59, "cohesive_energy_eV_per_atom": 6.67, "band_gap_eV": 0.0, "states_at_fermi_level_per_eV_per_atom": 0.53, "unenhanced_sommerfeld_coefficient_mJ_per_K2_per_mol_of_atoms": 1.25, "density_g_per_cm3": 11.49, "volume_Å3_per_atom": 18.58, "magnetic_order": "none", "formation_energy_with_spin_orbit_eV_per_atom": -1.14, "band_gap_with_spin_orbit_eV": 0.0, "states_at_fermi_level_with_spin_orbit_per_eV_per_atom": 0.54, "dimensions_of_bonding": 3, "is_polar": true, "nearest_neighbours_Å": {"Hf–O": 2.2, "Zr–O": 2.28, "Hf–Zr": 3.15}, "neighbours": {"Hf1": "1 O at 2.25 Å, 9 Hf at 3.15 to 3.30 Å and 3 Zr (1 at 3.16 and 2 at 3.22 Å)", "Hf2": "2 O at 2.27 Å (71° apart), 9 Hf at 3.15 to 3.25 Å and 3 Zr (1 at 3.17 and 2 at 3.22 Å)", "Hf3": "2 O at 2.29 and 2.30 Å (71° apart), 8 Hf at 3.13 to 3.25 Å and 4 Zr (1 at 3.15, 2 at 3.20 and 1 at 3.28 Å)", "Hf4": "2 O at 2.20 Å (135° apart), 8 Hf at 3.13 to 3.30 Å and 4 Zr (2 at 3.19, 1 at 3.22 and 1 at 3.29 Å)", "Zr1": "1 O at 2.28 Å, 11 Hf at 3.15 to 3.29 Å and 1 Zr at 3.17 Å", "Zr2": "11 Hf at 3.16 to 3.28 Å and 1 Zr at 3.17 Å [anticuboctahedron]", "O1": "6 Hf at 2.20 to 2.30 Å [OHf₆ octahedron, angles 88 to 94°]", "O2": "5 Hf (2 at 2.20, 1 at 2.27 and 2 at 2.29 Å) and 1 Zr at 2.28 Å [OHf₅Zr octahedron, angles 87 to 94°]"}, "lowest_mixture_of_other_formulas": [{"formula": "Hf6O", "space_group": "P-31c", "share_of_atoms": 0.7, "formation_energy_eV_per_atom": -0.865, "structure_is_by_analogy": true}, {"formula": "Zr2O", "space_group": "P-31m", "share_of_atoms": 0.3, "formation_energy_eV_per_atom": -1.985, "structure_is_from": "OQMD"}], "energy_above_that_mixture_meV_per_atom": 59}, "notes_on_the_results": {"notes": ["No lower state came from starting with parallel spins."]}, "run_times": {"relaxation_and_ground_state": ["The learned potential PET-MAD, first guess at the structure, which DFT may not use (10 atoms): 9 s on 4 vCPUs (Intel Xeon).", "r²SCAN single point, 5 runs (10 atoms): from 31 s (50 k-points, spin-polarised) to 1.9 min (504 k-points) on 4 vCPUs (Intel Xeon), summing to 4.8 min.", "r²SCAN relaxation (10 atoms, 192 k-points, 5 steps): 85 s on 4 vCPUs (Intel Xeon 6975P-C).", "r²SCAN single point with band energies (10 atoms, 240 k-points, bands at 331 k-points): 2.8 min on 4 vCPUs (Intel Xeon Platinum 8488C).", "r²SCAN single point with density of states (10 atoms, 5×5×5 k-mesh, 10×10×10 k-mesh for the density of states): 93 s on 4 vCPUs (Intel Xeon Platinum 8375C).", "r²SCAN+SOC single point with density of states (10 atoms, 5×5×5 k-mesh, 10×10×10 k-mesh for the density of states): 6 s on one H100 GPU.", "Together these used 43 vCPU-minutes and 6 s of an H100."]}}